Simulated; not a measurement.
{"formula": "Sc2S3", "space_group": "P-1", "property": "point defect", "of": {"defect": "S vacancy", "site": ["S", "2i", 0.3467, 0.218, 0.3815]}, "method": {"name": "DD-RSH-CAM supercell at one k-point, with the atoms held where r²SCAN left them after a search in PBEsol, and corrected for its size", "program": "VASP 6.6.1, with our DFT code for the band gap and the permittivities, and pydefect 0.10.1 for the correction", "known_error": "Seven anion vacancies' levels were 0.2 eV from measured ones on average."}, "notes": ["A shallow level's depth isn't the hybrid's own, since the model takes its mass and permittivity from the study in r²SCAN.", "The remaining notes are on the crystal's structure and ground state.", "The gap in r²SCAN is typically 20 to 30% too narrow, by our tests."], "caution": "Some of these results are doubtful; see the notes after them.", "structure": {"cell": {"a": 6.41, "b": 6.409, "c": 12.266, "alpha": 79.98, "beta": 85.02, "gamma": 60.04}, "sites": [["Sc", "1a", 0, 0, 0], ["Sc", "1g", 0, 0.5, 0.5], ["Sc", "2i", 0.3324, 0.3327, 0], ["Sc", "2i", 0.3329, 0.8409, 0.4778], ["Sc", "2i", 0.3349, 0.7474, 0.7531], ["S", "2i", 0.0086, 0.7069, 0.8806], ["S", "2i", 0.0258, 0.1134, 0.6186], ["S", "2i", 0.3214, 0.4858, 0.6185], ["S", "2i", 0.3335, 0.0309, 0.8806], ["S", "2i", 0.343, 0.6171, 0.1213], ["S", "2i", 0.3467, 0.218, 0.3815]], "relaxed_in": "r²SCAN", "starting_structure": "a guess, made by putting other elements into another crystal's structure, and relaxing or resizing it with learned potentials"}, "values": {"host_band_gap_eV": 2.64, "stable_charges": [2, 1, 0], "further_charges_may_be_stable": true, "transition_levels": [{"charges": "+2/+1", "above_valence_band_eV": 2.48, "below_conduction_band_eV": 0.16, "kind": "shallow donor"}, {"charges": "+1/0", "above_valence_band_eV": 2.6, "below_conduction_band_eV": 0.04, "kind": "shallow donor"}]}, "ground_state": {"method": "r²SCAN", "program": "our DFT code", "energy_above_hull_meV_per_atom": 12, "magnetic_order": "none"}, "notes_on_the_results": {"notes": ["Charges from +2 to 0 were calculated, in a supercell of 60 atoms whose images lie 11.1 Å apart. There, at one mean-value k-point, away from Γ, VASP relaxed seven defect structures with PBEsol, and then, with r²SCAN, the best at each charge that the defect held. A relaxation stops, often at its first step in the second functional, once it is predicted to gain under 4 meV more in the first or 8 meV in the second, and that gain is counted. One that runs out of steps may have up to 50 meV left. The size correction (after Kumagai and Oba) uses a static permittivity of 19 to 20 by axis. Of three sites it is on the one that is lowest at a charge of +2, by 0.17 and 0.53 eV in PBEsol. Its other charges were started only there, and on another site its levels may differ. Of the six sites that S has, only three were calculated.", "VASP then ran DD-RSH-CAM on two of the defect's structures and on the perfect cell, with the atoms held. Those are the states that were stable in r²SCAN or might become so, and the hybrid hasn't tested any other charge. The valence-band top is the perfect cell's highest level, moved by r²SCAN's step from its k-point to the true top, and the gap of 2.6 eV is DD-RSH-CAM's by our DFT code. DD-RSH-CAM's share of exact exchange falls from 100% at short range to 14% at long range, which is the inverse of the crystal's electronic permittivity, and is half way between at 0.4 Å.", "As the Fermi level rises through the gap, the defect's charge goes from +2 to +1, then 0. (+2/+1) is shallow: no deeper state of its electron was found, and a hydrogen-like model with a calculated band mass of 1.1 free-electron masses binds it by roughly 0.16 eV. (+1/0) is shallow: no deeper state of its electron was found, and a hydrogen-like model with a calculated band mass of 1.1 free-electron masses binds it by roughly 0.039 eV. No negative state was found to be stable in the gap.", "Counting from the valence-band top, the study from r²SCAN's energies, in HSE06's gap of 2.2 eV, has (+2/+1) shallow, about 0.16 eV from the conduction-band bottom by a hydrogen-like model; (+1/0) shallow, about 0.039 eV from the conduction-band bottom by a hydrogen-like model.", "At a charge of +2, its 4 nearest Sc (at first 2.54 to 2.64 Å away) move about 0.3 Å outwards.", "In DD-RSH-CAM some of the charge is in a band at a charge of +1, so that state is left out.", "No run was made at a negative charge, since the search stops where PBEsol shows no level of the defect's own for more electrons, so such a state isn't ruled out.", "These further numbers aren't settled. A state at a charge of +1 isn't counted, since some of the charge is in a band. If it is counted, then by DD-RSH-CAM's own states, at +2 and +1, (+2/+1) lies 0.30 eV below the conduction-band bottom. The energy of so spread an electron depends on the cell. At its one k-point, the perfect crystal's lowest empty level lies 0.19 eV above the conduction-band bottom, and the electron gains up to 0.24 eV by exchange with itself.", "The remaining notes are on the crystal's structure and ground state.", "The crystal lies 12 meV per atom above another structure of this formula, one from the Materials Project in space group Fddd."]}, "run_times": {"this_property": ["Our DFT code, r²SCAN DFPT permittivity and Born charges with their ground state (20 atoms, 40 k-points, further k-points of its own for the field's response): 47 s on 16 vCPUs (AMD EPYC).", "Our DFT code, RPA@r²SCAN dielectric matrix at one q-point with its ground state (20 atoms, 4 k-points, 1,793 empty bands, 150 eV screening cutoff): 1.9 min on 16 vCPUs (AMD EPYC).", "Our DFT code, DD-RSH-CAM single point (20 atoms, 30 k-points): 3.0 min on 32 vCPUs (AMD EPYC).", "Our DFT code, DD-RSH-CAM's screened stand-in single point with band energies (20 atoms, 30 k-points, bands at 5 k-points): 4.1 min on 32 vCPUs (AMD EPYC).", "Our DFT code, r²SCAN single point (20 atoms, 24 k-points): 12 s on 4 vCPUs (AMD EPYC).", "Our DFT code, HSE06 single point with band energies (20 atoms, 30 k-points, bands at 5 k-points): 3.9 min on 32 vCPUs (AMD EPYC).", "Our DFT code, r²SCAN single point with band energies (20 atoms, 60 k-points, bands at 4 k-points): 14 s on 16 vCPUs (AMD EPYC).", "Our DFT code, r²SCAN DFPT Γ-point phonons, permittivity and Born charges with their ground state (20 atoms, 40 k-points, further k-points of its own for the field's response): 1.8 min on 16 vCPUs (AMD EPYC).", "pydefect, finite-size charge corrections, 8 runs: 2 s each on 4 vCPUs, summing to 16 s.", "Its runs, timed or not, include those on the perfect crystal, and the semilocal search for the defect's structures."]}}